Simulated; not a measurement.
{"property": "formation energy and charge levels of a defect in a 2D semiconductor or insulator", "host": "monolayer GeSe (puckered)", "formula": "GeSe", "defect": "As on a site of Se", "symbol": "As_Se", "series": ["Atoms on a site of Se, in monolayer GeSe, with what is put in changing", "Monolayers with As on the site of an anion, with the host changing"], "method": "Plane-wave PAW DFT in our DFT code, on a free-standing monolayer that repeats only in its plane, with no symmetry and no vibrations. r²SCAN+rVV10 made 67 rough relaxations in a cell of 48 sites at one k-point, from different sites, remade bonds, random moves and net spins, and from the lowest neutral shapes among 120 relaxations in a learned potential. The search had no starts from the learned potential PET-MAD. In 3,051 other cases its starts gave a neutral form over 0.1 eV (4% of a typical gap) below the other first starts' in 1.0%, and such a form of another defect in 2.4%. That test covered only neutral states. r²SCAN+rVV10 relaxed the lowest few at each charge in the main cell of 100 sites at Γ, and HSE06, which has no dispersion here, relaxed the lowest few of those, and each charge's shape at the next. r²SCAN+rVV10 also tried HSE06's lowest. rev-vdW-DF2 relaxed only r²SCAN+rVV10's lowest, or failing that HSE06's. Each of these three functionals has its own lattice, which is held. Forces were brought under 0.025 eV/Å. The charges from −2 to +2 were tried. The screened hybrid is a single point on HSE06's structure. It is r²SCAN with a share of exact exchange that follows the sheet's calculated screening, from 8% at short range to 100% at long range. Spin–orbit coupling is only in the values that name it, which are single points with any moment along the normal. Each listed charge's lowest state in the main cell was tested by our DFT code's search for lower electronic states. A charged cell is corrected to a lone defect by our own form of the dielectric-slab correction (after Komsa and others, Phys. Rev. X 4, 031044), with r²SCAN+rVV10's static polarisabilities and the far atoms' potentials.", "lab_check_and_known_error": "This kind missed its lab check for levels, sites and ionisation energies, and passed it for the type of doping. The levels were measured by tunnelling in Mo and W dichalcogenides on substrates, while these sheets are free, and are themselves uncertain by 0.1 to 0.35 eV. With spin–orbit shifts added, HSE06's one-electron levels missed 21 measured depths by 0.30 eV on average (14% of the gap, against a mark of 10%), mostly by being shallower, and ordered 87% of clearly different pairs rightly. Its charge transition levels missed 12 by 0.29 eV (15%), the screened hybrid's by 0.27 (14%), and both ordered only 55% rightly. HSE06 had the measured type of doping in 24 of 26 cases, and the site, shape or spin in 10 of 14, some of them measured on thicker crystals, and two hosts' ionisation energies missed by 3% on average. Before doubtful measurements were set aside those were 25 of 29, 10 of 15 and, for three hosts, 6%. No formation energy was checked against a measurement. In r²SCAN+rVV10, and mostly in Mo and W dichalcogenides, a cell about twice as large moved formation energies and levels by 0.02 eV on average (under 1% of the mean energy or gap), though a shallow carrier's can move by 0.2. In that functional VASP repeated 49 formation energies to 0.02 eV on average (0.7% of their mean size), and 99 levels to under 0.01 eV (0.3% of the gap). In 59 cases from across this kind, a search with three times the starts found an HSE06 state that was over 0.1 eV lower (4% of a typical gap) at 10 of 195 charges, by up to 0.85 eV, though at none in a Mo or W dichalcogenide.", "definitions": "A defect counts as named while its guests stay near their sites and no other atom leaves its own by most of a bond. Other defects of the same atoms, such as swaps, weren't searched in full. Charge transition levels are thermodynamic, between the lowest shapes and spins found at each charge, and include the weakly screened energy of charging a sheet in vacuum. Of the band gaps, only the screened hybrid's and G₀W₀'s have that energy too, so a level just beyond another method's edge (a negative depth) can be inside a free sheet's gap. The screened hybrid's depths can be a few tenths of an eV too large, as its gap is mostly wider than G₀W₀'s and lacks spin–orbit coupling. A substrate or a dielectric would narrow the gap, and make donors and acceptors shallower. A carrier spreads over the cell if its mean weight on the outer half of the atoms is over 60% of that on all. A charge that is only such a carrier isn't counted, and a method that doesn't hold a charge has no value for its levels. A defect that is positive at mid-gap acts as a donor, and one that is negative as an acceptor, while a neutral one may still be a deep trap. There two charges are given where a level lies within 0.1 eV, and a neutral defect's spread carrier counts as given up. The screening length is 2π times the in-plane polarisability. One-electron levels are Kohn–Sham eigenvalues above that method's valence band, aligned by the far atoms with no charge correction. They're among the ten bands on either side of the last filled one, less those that spread over the cell. Without spin or spin–orbit coupling each holds two electrons. HSE06's solid reservoirs have r²SCAN+rVV10's cells, which are scaled to its own minimum unless they hold layers, chains or molecules. In a limit that is rich in one of the host's elements, the monolayer sets the other's, and no further compound is considered. A method in which the monolayer is unstable against its elements has no such limits. Heights count from the bent sheet, and nearest atoms are in Å from the defect's middle, with z along the normal. Moments are Hirshfeld's. A small v is a vacancy.", "notes": ["At the charge +2, r²SCAN+rVV10 didn't hold a further hole at the defect.", "At the charge -2, r²SCAN+rVV10 didn't hold a further electron at the defect."], "host_values": {"lattice_constants_Å": {"HSE06": [3.798, 4.605], "r²SCAN+rVV10": [3.765, 4.633], "rev-vdW-DF2": [3.96, 4.285]}, "bonds_in_HSE06_Å": {"Ge–Se": [2.52, 2.57]}, "band_gap_eV": {"HSE06": 1.91, "screened hybrid": 2.65, "r²SCAN+rVV10": 1.61, "rev-vdW-DF2": 1.19, "r²SCAN+rVV10 with spin–orbit coupling": 1.57, "G₀W₀ from r²SCAN, on HSE06's structure": 2.65}, "valence_band_from_the_vacuum_eV": {"HSE06": -5.12, "screened hybrid": -5.51, "r²SCAN+rVV10": -4.99, "rev-vdW-DF2": -4.71, "r²SCAN+rVV10 with spin–orbit coupling": -4.97}, "static_screening_length_in_r²SCAN+rVV10_Å": 46.0, "carriers_trapped_by_the_perfect_sheet": {"about": "In the same cells and methods, the sheet with no defect was searched for a pair of holes or of electrons that traps itself, from joined atoms and broken bonds, and in HSE06 for a single carrier, from a few distortions. A positive depth means that they are lower trapped than in the band, and a negative one that the state is metastable. No barrier to trapping was calculated, and none of this was checked against a measurement.", "states": [{"carriers": "an electron", "structure_in_HSE06": "No bond is made or broken. The largest moment is 0.23 μB, on Ge.", "transition": "(0/-1)", "below_the_conduction_band_eV": {"HSE06": -0.34, "screened hybrid": 0.04}}, {"carriers": "two electrons", "structure_in_HSE06": "Of the host's atoms, these have drawn together: Ge–Ge from 3.94 to 2.61 Å, Ge–Se from 3.45 to 2.61 Å and Ge–Se from 3.45 to 2.74 Å. Of the host's atoms, these have drawn apart: Ge–Se from 2.57 to 3.12 Å, Ge–Se from 2.57 to 3.16 Å and Ge–Se from 2.57 to 3.47 Å. The sheet bends by 0.3 Å across the cell.", "transition": "(0/-2)", "below_the_conduction_band_eV": {"HSE06": -0.17, "screened hybrid": 0.22, "r²SCAN+rVV10": -0.33}}]}, "formation_energy_eV_per_formula_unit": {"HSE06": -0.36, "r²SCAN+rVV10": -0.17, "rev-vdW-DF2": -0.29}}, "formation_energy_when_neutral_eV": {"caution": "Some of these results are doubtful; see the notes after them.", "from solid As (R-3m) and solid Se (P3_121)": {"HSE06": 1.5, "r²SCAN+rVV10": 1.41, "rev-vdW-DF2": 1.18}, "on the two limits": "They are lower bounds, since a guest's own compounds with the host's elements may form first, which can raise them by several eV.", "Ge-rich, with As from solid As (R-3m)": {"HSE06": 1.14, "r²SCAN+rVV10": 1.24, "rev-vdW-DF2": 0.89}, "Se-rich, with As from solid As (R-3m)": {"HSE06": 1.5, "r²SCAN+rVV10": 1.41, "rev-vdW-DF2": 1.18}, "notes_on_the_results": {"caution": ["In rev-vdW-DF2 a carrier spreads over the cell, unlike in HSE06."]}}, "charge_with_the_Fermi_level_at_mid_gap": {"HSE06": "-1", "screened hybrid": "-1", "r²SCAN+rVV10": "-1", "rev-vdW-DF2": "-1"}, "charges_stable_within_the_gap": {"HSE06": [0, -1], "screened hybrid": [1, 0, -1]}, "charge_transition_levels": [{"transition": "(+1/0)", "caution": "Some of these results are doubtful; see the notes after them.", "from_the_vacuum_eV": {"HSE06": -5.12, "screened hybrid": -5.25, "r²SCAN+rVV10": -5.04, "r²SCAN+rVV10 with spin–orbit coupling": -5.04}, "above_the_valence_band_eV": {"HSE06": 0.0, "screened hybrid": 0.26, "r²SCAN+rVV10": -0.06, "r²SCAN+rVV10 with spin–orbit coupling": -0.07}, "below_the_conduction_band_eV": {"HSE06": 1.91, "screened hybrid": 2.39, "r²SCAN+rVV10": 1.66, "r²SCAN+rVV10 with spin–orbit coupling": 1.64}, "notes_on_the_results": {"caution": ["The defect overlaps its images, so this value depends on the cell's size. In r²SCAN+rVV10 it moves by -0.30 eV from Γ to the zone's boundary."]}}, {"transition": "(0/-1)", "caution": "Some of these results are doubtful; see the notes after them.", "from_the_vacuum_eV": {"HSE06": -4.45, "screened hybrid": -4.48, "r²SCAN+rVV10": -4.41, "rev-vdW-DF2": -4.3, "r²SCAN+rVV10 with spin–orbit coupling": -4.41}, "above_the_valence_band_eV": {"HSE06": 0.67, "screened hybrid": 1.04, "r²SCAN+rVV10": 0.58, "rev-vdW-DF2": 0.41, "r²SCAN+rVV10 with spin–orbit coupling": 0.56}, "below_the_conduction_band_eV": {"HSE06": 1.24, "screened hybrid": 1.62, "r²SCAN+rVV10": 1.03, "rev-vdW-DF2": 0.78, "r²SCAN+rVV10 with spin–orbit coupling": 1.0}, "notes_on_the_results": {"caution": ["In rev-vdW-DF2 a carrier spreads over the cell, unlike in HSE06."]}}], "agreement_of_the_methods": "HSE06, r²SCAN+rVV10 and rev-vdW-DF2 agree on the sign of the formation energy from the elements, and span 0.32 eV, or 21% of the largest. HSE06, screened hybrid, r²SCAN+rVV10 and rev-vdW-DF2 agree on its charge at mid-gap. From the vacuum, the 3 functionals' (+1/0) levels span 0.21 eV, or 11% of HSE06's gap. From the vacuum, the 4 functionals' (0/-1) levels span 0.18 eV, or 9% of HSE06's gap.", "states": [{"charge": 1, "method": "HSE06", "net_spin_μB": 0, "structure": "One As lies 0.25 Å outwards and 0.10 Å sideways from a site of Se, with 3 Ge at 2.54 (×2) and 2.58 Å. The sheet bends by 0.4 Å across the cell.", "Bader_charges_e": ["As -0.46"], "one_electron_levels_in_the_gap_eV": {"HSE06": ["0.47: empty, 46% on Se, 43% on Ge, 11% on As"], "r²SCAN+rVV10 with spin–orbit coupling": ["0.29 (×2): empty"]}, "charge_correction_eV": 0.51, "nearest_atoms": ["As 0.00 0.00 1.08", "Ge -1.84 1.72 0.77", "Ge 1.84 1.72 0.78", "Ge -0.01 -0.33 -1.49", "Ge 1.83 -2.55 0.84", "Ge -1.85 -2.55 0.85", "Se 3.76 0.12 0.91", "Se -3.77 0.13 0.91"], "next_states_found": [{"higher_by_eV": {"HSE06": 0.01}, "net_spin_μB": 0, "structure": "One As lies 0.35 Å inwards and 0.25 Å sideways from a site of Se, with 3 Ge at 2.52 and 2.57 (×2) Å. The sheet bends by 0.4 Å across the cell."}]}, {"charge": 0, "method": "HSE06", "net_spin_μB": 1, "structure": "One As lies 0.22 Å inwards and 0.17 Å sideways from a site of Se, with 3 Ge at 2.50 and 2.55 (×2) Å. The sheet bends by 0.2 Å across the cell.", "largest_moments_μB": ["As 0.35", "Ge 0.09", "Ge 0.06", "Ge 0.06"], "Bader_charges_e": ["As -0.56"], "one_electron_levels_in_the_gap_eV": {"HSE06": ["0.64: down, empty, 38% on Ge, 33% on Se, 29% on As"], "r²SCAN+rVV10 with spin–orbit coupling": ["0.37: empty"]}, "nearest_atoms": ["As 0.00 0.00 0.80", "Ge 1.86 1.67 1.30", "Ge -1.86 1.67 1.30", "Ge 0.00 -0.52 -1.64", "Ge 1.84 -2.57 0.94", "Ge -1.84 -2.57 0.94", "Se 1.89 2.46 -1.11", "Se -1.89 2.46 -1.11", "Se 1.93 -2.18 -1.52", "Se -1.94 -2.18 -1.52", "Se 3.81 0.03 1.02", "Se -3.81 0.04 1.02"], "next_states_found": [{"higher_by_eV": {"HSE06": 0.03}, "net_spin_μB": 1, "structure": "One As lies 0.20 Å outwards and 0.14 Å sideways from a site of Se, with 3 Ge at 2.54 Å. The sheet bends by 0.2 Å across the cell."}]}, {"charge": -1, "method": "HSE06", "net_spin_μB": 0, "structure": "One As lies 0.12 Å outwards and 0.23 Å sideways from a site of Se, with 3 Ge at 2.49 and 2.53 (×2) Å.", "Bader_charges_e": ["As -0.70"], "one_electron_levels_in_the_gap_eV": {"HSE06": [], "r²SCAN+rVV10 with spin–orbit coupling": ["0.03 (×2): filled", "0.07 (×2): filled", "0.24 (×2): filled"]}, "charge_correction_eV": 0.59, "nearest_atoms": ["As 0.00 0.00 1.28", "Ge 1.83 1.75 1.33", "Ge -1.82 1.75 1.33", "Ge 0.00 -0.33 -1.19", "Ge -1.87 -2.53 1.18", "Ge 1.88 -2.53 1.18", "Se 1.90 2.46 -1.15", "Se -1.90 2.46 -1.15", "Se -3.82 0.12 1.15", "Se 3.83 0.12 1.15", "Se -1.93 -2.12 -1.28", "Se 1.93 -2.12 -1.28"]}], "lowest_neutral_shapes_of_the_search": [{"method": "r²SCAN+rVV10, roughly, in the small cell", "above_the_lowest_eV": 0.0, "net_spin_μB": 1, "structure": "One As lies 0.13 Å inwards and 0.07 Å sideways from a site of Se, with 3 Ge at 2.46 and 2.54 (×2) Å."}, {"method": "r²SCAN+rVV10, roughly, in the small cell", "above_the_lowest_eV": 0.04, "net_spin_μB": 1, "structure": "One As lies 0.22 Å outwards and 0.10 Å sideways from a site of Se, with 3 Ge at 2.46, 2.54 and 2.57 Å."}, {"method": "r²SCAN+rVV10, roughly, in the small cell", "above_the_lowest_eV": 0.84, "net_spin_μB": 1, "structure": "One Ge lies 0.81 Å inwards and 1.33 Å sideways from a site of Se, with 2 Se at 2.33 and 2.51 Å, 1 As at 2.46 Å and 1 Ge at 2.58 Å. From it, that site's other neighbours are 1 Ge at 3.83 Å. One Se lies 1.12 Å outwards and 0.79 Å sideways from a site of Se, with 2 Ge at 2.33 and 2.47 Å. One As lies 0.29 Å inwards and 0.25 Å sideways from a site of Se, with 3 Ge at 2.46 (×2) and 2.50 Å. A site of Ge is empty. The sheet bends by 0.2 Å across the cell."}], "run_times": ["r²SCAN+rVV10 single point in our DFT code (48 atoms): 20 s on 4 vCPUs (AMD EPYC).", "r²SCAN+rVV10 rough relaxations of the search, up to eight in turn, in our DFT code, 16 runs (48 atoms): 94 to 2,255 s each on 4 vCPUs (AMD EPYC 9755).", "relaxations with a learned potential, and not DFT (48 atoms): 5 s on one shared H100.", "r²SCAN+rVV10 single point in our DFT code, 5 runs (100 atoms): 39 to 195 s each on 16 vCPUs (AMD EPYC, AMD EPYC 9755, Intel Xeon 6975P-C).", "r²SCAN+rVV10 relaxation in our DFT code, 13 runs (100 atoms): 166 to 699 s each on 16 vCPUs (AMD EPYC 9755, Intel Xeon 6975P-C).", "HSE06 single point in our DFT code (100 atoms): 10 s on one H200.", "HSE06 relaxation in our DFT code, 11 runs (100 atoms): 15 to 29 s each on one H100.", "HSE06 search for a lower electronic state in our DFT code, 4 runs (100 atoms): 32 to 47 s each on one H100.", "r²SCAN+rVV10 search for a lower electronic state in our DFT code, 4 runs (100 atoms): 281 to 446 s each on 16 vCPUs (AMD EPYC 9755, Intel Xeon Platinum 8488C).", "screened hybrid single point in our DFT code (100 atoms): 30 s on one H200.", "screened hybrid single point with a search for a lower electronic state in our DFT code, 3 runs (100 atoms): 44 to 101 s each on one H100.", "rev-vdW-DF2 single point in our DFT code (100 atoms): 35 s on 16 vCPUs (AMD EPYC).", "rev-vdW-DF2 relaxation with a search for a lower electronic state in our DFT code, 3 runs (100 atoms): 134 to 236 s each on 16 vCPUs (AMD EPYC 9755, Intel Xeon 6975P-C).", "r²SCAN+rVV10 spin–orbit single point in our DFT code (100 atoms): 13 s on one H200.", "r²SCAN+rVV10 spin–orbit single point with a search for a lower electronic state in our DFT code, 3 runs (100 atoms): 13 to 37 s each on one H100."]}